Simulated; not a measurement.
{"series": "Core levels after adsorption of aromatic rings on bare monoclinic ZrO₂(-111)", "what_changes": "the ring", "about": "These values are gathered from the members' own records, and the series may have further members that aren't given here. A pair of members is compared in the methods that have both. The methods disagree on it if two put it in opposite orders, each by more than any stated margin, and it's otherwise too close to tell if one is within that margin. Signs are counted likewise. A percentage is null where the mean size is within the margin. Agreement between methods doesn't show that they're right.", "quantities": [{"quantity": "N 1s binding energy from the clean face's vacuum level, in eV", "methods_and_checks": ["Plane-wave PAW DFT in VASP 6.6.1, as the difference of total energies with and without a core hole, corrected on a surface for the hole's periodic images. Each functional takes the same structure, which r²SCAN+rVV10 in our DFT code relaxed, mostly from a learned potential's proposal. Each element's binding energies are tied to one measured line, so the functionals' agreement on their size shows little, and it's their changes between members that test them. The runs have a frozen core, and on our test molecules r²SCAN's 2p shifts of Al, Si, P and S were on average 6 to 7% larger than all-electron PySCF's, by up to 0.6 eV, and some metals' were off by as large a share or more. A small shift whose initial- and final-state parts nearly cancel can be off by a larger one. A member with unlike atoms of an element gives the sort that its note names. Unless the quantity names an element, that atom can be of another element from one member to the next, as the one that binds comes first. Outside metals each face has its own zero, its vacuum level, so a change of binding energy between faces includes that of their potentials, and spectra wouldn't show it as it stands. Members can differ in their site and coverage, and their own records have the known errors."], "members": [{"member": "pyridine", "note": "1s of N in pyridine, bonded to 2 C, and to Zr of the surface; its sort is unchecked against measurements", "r²SCAN": 405.14, "HSE06": 405.24, "PBEsol": 405.2}, {"member": "benzotriazole", "note": "1s of N in benzotriazole, bonded to N and C, and to Zr of the surface; its own record has a doubt; its sort is unchecked against measurements. Its energy was slow to settle, probably as electrons drifted into a level that the hole pulls down, so every functional's value may include some or all of that transfer.", "HSE06": 406.03, "PBEsol": 405.87}]}, {"quantity": "shift of the named atom's line from the free molecule's, in eV", "methods_and_checks": ["Plane-wave PAW DFT in VASP 6.6.1, as the difference of total energies with and without a core hole, corrected on a surface for the hole's periodic images. Each functional takes the same structure, which r²SCAN+rVV10 in our DFT code relaxed, mostly from a learned potential's proposal. Each element's binding energies are tied to one measured line, so the functionals' agreement on their size shows little, and it's their changes between members that test them. The runs have a frozen core, and on our test molecules r²SCAN's 2p shifts of Al, Si, P and S were on average 6 to 7% larger than all-electron PySCF's, by up to 0.6 eV, and some metals' were off by as large a share or more. A small shift whose initial- and final-state parts nearly cancel can be off by a larger one. A member with unlike atoms of an element gives the sort that its note names. Unless the quantity names an element, that atom can be of another element from one member to the next, as the one that binds comes first. Outside metals each face has its own zero, its vacuum level, so a change of binding energy between faces includes that of their potentials, and spectra wouldn't show it as it stands. Members can differ in their site and coverage, and their own records have the known errors."], "members": [{"member": "pyridine", "note": "1s of N in pyridine, bonded to 2 C, and to Zr of the surface; counted from free pyridine's N bonded to 2 C; its sort is unchecked against measurements", "r²SCAN": 0.56, "HSE06": 0.63, "PBEsol": 0.52}, {"member": "benzotriazole", "note": "1s of N in benzotriazole, bonded to N and C, and to Zr of the surface; counted from free benzotriazole's N bonded to N and C; its own record has a doubt; its sort is unchecked against measurements. Its energy was slow to settle, probably as electrons drifted into a level that the hole pulls down, so every functional's value may include some or all of that transfer.", "HSE06": 0.71, "PBEsol": 0.61}]}, {"quantity": "C 1s binding energy from the clean face's vacuum level, in eV", "methods_and_checks": ["Plane-wave PAW DFT in VASP 6.6.1, as the difference of total energies with and without a core hole, corrected on a surface for the hole's periodic images. Each functional takes the same structure, which r²SCAN+rVV10 in our DFT code relaxed, mostly from a learned potential's proposal. Each element's binding energies are tied to one measured line, so the functionals' agreement on their size shows little, and it's their changes between members that test them. The runs have a frozen core, and on our test molecules r²SCAN's 2p shifts of Al, Si, P and S were on average 6 to 7% larger than all-electron PySCF's, by up to 0.6 eV, and some metals' were off by as large a share or more. A small shift whose initial- and final-state parts nearly cancel can be off by a larger one. A member with unlike atoms of an element gives the sort that its note names. Unless the quantity names an element, that atom can be of another element from one member to the next, as the one that binds comes first. Outside metals each face has its own zero, its vacuum level, so a change of binding energy between faces includes that of their potentials, and spectra wouldn't show it as it stands. Members can differ in their site and coverage, and their own records have the known errors."], "members": [{"member": "pyridine", "note": "1s of C in pyridine, bonded to H, N and C; its sort is unchecked against measurements", "r²SCAN": 291.33, "HSE06": 291.45, "PBEsol": 291.3}, {"member": "benzotriazole", "note": "1s of C in benzotriazole, bonded to N and 2 C; its sort is unchecked against measurements", "r²SCAN": 291.76, "HSE06": 291.87, "PBEsol": 291.79}], "agreement": {"margin": 0.1, "all methods": {"on_each_member's_sign": {"agree": 2, "disagree": 0}, "on_each_pair's_order": {"agree": 1, "disagree": 0}}, "HSE06 against r²SCAN": {"on_each_member's_sign": {"agree": 2, "disagree": 0}, "on_each_pair's_order": {"agree": 1, "disagree": 0}, "mean_difference": 0.115, "mean_absolute_difference_as_percent_of_the_mean_size": 0.0, "mean_absolute_difference_in_changes_between_members_as_percent_of_their_mean_size": 2.3}, "PBEsol against r²SCAN": {"on_each_member's_sign": {"agree": 2, "disagree": 0}, "on_each_pair's_order": {"agree": 1, "disagree": 0}, "mean_difference": 0.0, "mean_absolute_difference_as_percent_of_the_mean_size": 0.0, "mean_absolute_difference_in_changes_between_members_as_percent_of_their_mean_size": 14.0}}}, {"quantity": "shift from the substrate's own line, of a surface atom that the species has changed, in eV", "methods_and_checks": ["Plane-wave PAW DFT in VASP 6.6.1, as the difference of total energies with and without a core hole, corrected on a surface for the hole's periodic images. Each functional takes the same structure, which r²SCAN+rVV10 in our DFT code relaxed, mostly from a learned potential's proposal. Each element's binding energies are tied to one measured line, so the functionals' agreement on their size shows little, and it's their changes between members that test them. The runs have a frozen core, and on our test molecules r²SCAN's 2p shifts of Al, Si, P and S were on average 6 to 7% larger than all-electron PySCF's, by up to 0.6 eV, and some metals' were off by as large a share or more. A small shift whose initial- and final-state parts nearly cancel can be off by a larger one. A member with unlike atoms of an element gives the sort that its note names. Unless the quantity names an element, that atom can be of another element from one member to the next, as the one that binds comes first. Outside metals each face has its own zero, its vacuum level, so a change of binding energy between faces includes that of their potentials, and spectra wouldn't show it as it stands. Members can differ in their site and coverage, and their own records have the known errors."], "members": [{"member": "pyridine", "note": "3d5/2 of surface Zr bonded to 6 O, and to N of the species; its sort is unchecked against measurements", "r²SCAN": -0.01, "HSE06": 0.0, "PBEsol": -0.03}, {"member": "benzotriazole", "note": "3d5/2 of surface Zr bonded to 6 O, and to N of the species; its sort is unchecked against measurements", "r²SCAN": 0.07, "HSE06": 0.08, "PBEsol": 0.05}], "agreement": {"margin": 0.1, "all methods": {"on_each_member's_sign": {"agree": 0, "disagree": 0, "too_close_to_tell": 2}, "on_each_pair's_order": {"agree": 0, "disagree": 0, "too_close_to_tell": 1}}, "HSE06 against r²SCAN": {"on_each_member's_sign": {"agree": 0, "disagree": 0, "too_close_to_tell": 2}, "on_each_pair's_order": {"agree": 0, "disagree": 0, "too_close_to_tell": 1}, "mean_difference": 0.01, "mean_absolute_difference_as_percent_of_the_mean_size": null, "mean_absolute_difference_in_changes_between_members_as_percent_of_their_mean_size": null}, "PBEsol against r²SCAN": {"on_each_member's_sign": {"agree": 0, "disagree": 0, "too_close_to_tell": 2}, "on_each_pair's_order": {"agree": 0, "disagree": 0, "too_close_to_tell": 1}, "mean_difference": -0.02, "mean_absolute_difference_as_percent_of_the_mean_size": null, "mean_absolute_difference_in_changes_between_members_as_percent_of_their_mean_size": null}}}]}